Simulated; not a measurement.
{"formula": "Li2PbCdF8", "space_group": "Cmmm", "property": "effective masses", "method": {"name": "r²SCAN without spin–orbit coupling or phonons, as the bare bands' conductivity masses, averaged over each edge's carriers at 300 K", "program": "The DFT code and BoltzTraP2 26.3.1", "known_error": "In our tests against HSE06 with spin–orbit coupling, r²SCAN's mean masses were 8% off for the electrons of 12 semiconductors and 13% off for the holes of nine, which were mostly too light."}, "notes": ["A carrier's mass is the harmonic mean over directions.", "The distance to the next band is the least at one k-point, among the states within 0.1 eV of the edge.", "Spin–orbit coupling on its heavy atoms can change the masses markedly.", "Values are capped at 50 mₑ. A heavier mass is only rough, and the interpolation's noise can make it far too light.", "Coordinates of k are in the reciprocal axes of the conventional cell.", "The remaining notes are on the crystal's structure and ground state.", "The gap of a halide in r²SCAN is typically 25 to 35% too narrow, by our tests."], "values": {"electron_mass_mₑ": 0.99, "electron_masses_by_direction_mₑ": {"along b": 0.68, "along c": 1.2, "along a": 1.4}, "electron_density_of_states_mass_mₑ": 0.98, "effective_density_of_conduction_states_at_300_K_per_cm3": 2.4e+19, "conduction_bottom_at": "Γ", "distance_to_the_next_conduction_band_eV": 3.66, "hole_mass_mₑ": 2.4, "hole_masses_by_direction_mₑ": {"along b": 0.82, "along c": 40, "along a": "over 50"}, "hole_density_of_states_mass_mₑ": 13, "effective_density_of_valence_states_at_300_K_per_cm3": 1.2e+21, "valence_top_at": "near k = (0, 0.5, 0.5)", "distance_to_the_next_valence_band_eV": 0.37}, "structure": {"cell": {"a": 6.506, "b": 6.797, "c": 6.981}, "sites": [["Li", "4k", 0, 0, 0.2952], ["Pb", "2b", 0.5, 0, 0], ["Cd", "2c", 0.5, 0, 0.5], ["F", "4i", 0, 0.2014, 0], ["F", "4j", 0, 0.1887, 0.5], ["F", "8o", 0.291, 0, 0.2312]], "relaxed_in": "r²SCAN", "starting_structure": "a calculated one from the Alexandria database"}, "ground_state": {"method": "r²SCAN", "program": "dft", "energy_above_hull_meV_per_atom": 73, "magnetic_order": "none"}, "notes_on_the_results": {"notes": ["Holes, whose edge lies at a point near k = (0, 0.5, 0.5): 0.82 mₑ along b, 39.9 along c and 66 along a, with a harmonic mean of 2.38. Their density-of-states mass, with all bands and valleys, is 13.0 mₑ. At the edge's own wavevector, the next band lies 0.54 eV lower. Among the states within 0.1 eV of the edge, that vertical distance falls to about 0.37 eV."]}, "run_times": {"this_property": ["r²SCAN single point with band energies, 2 runs (12 atoms, 72 k-points): 8 s (bands at 1 k-point) and 15 s (bands at 69 k-points) on 4 vCPUs (Intel Xeon).", "r²SCAN single point with band energies, 4 runs (12 atoms, 72 k-points): from 9 s to 14 s (both of those: bands at 320 k-points) on 16 vCPUs (Intel Xeon), summing to 49 s.", "BoltzTraP2, band interpolation and Boltzmann transport (12 atoms, 3 bands, 578 irreducible k-points): 6 s on 4 vCPUs (AMD EPYC).", "Together these used 15 vCPU-minutes."]}}